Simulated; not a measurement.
{"formula": "SrAgF4", "space_group": "I4_1/a", "property": "refractive index and optical absorption", "method": {"name": "r²SCAN by independent particles, moved to HSE06's gap, without excitons, local fields, phonons or spin–orbit coupling", "program": "dft", "known_error": "We have no test on magnets, and in our tests on 54 other crystals with direct gaps over 1.2 eV, it missed the refractive index measured below the gap by 3% on average."}, "notes": ["The onsets share the error of HSE06's gap. We have no test on such magnets, and in our tests on 44 magnetic insulators of 3d metals HSE06 missed the measured gap by 0.7 eV on average.", "Coordinates of k are in the reciprocal axes of the conventional cell.", "The remaining notes are on the crystal's structure and ground state.", "r²SCAN can choose the wrong magnetic order, or give one to a crystal that really has none."], "caution": "Some of these results are doubtful; see the notes after them.", "structure": {"origin_choice": 2, "cell": {"a": 5.982, "c": 10.001}, "sites": [["Ag", "4a", 0, 0.25, 0.125], ["Sr", "4b", 0, 0.25, 0.625], ["F", "16f", 0.1348, 0.0679, 0.8403]], "relaxed_in": "r²SCAN", "starting_structure": "a calculated one from the Alexandria database"}, "values": {"refractive_index_at_long_wavelengths": 1.63, "electronic_permittivity": 2.65, "refractive_index_at_589_nm": 1.66, "refractive_index_at_589_nm_by_polarisation": {"across c": 1.72, "along c": 1.53}, "birefringence_at_long_wavelengths": 0.158, "birefringence_at_589_nm": 0.19, "abbe_number": 19, "onset_of_direct_absorption_at_1_per_μm_eV": 3.13, "onset_above_band_gap_eV": 0.13, "onset_of_direct_absorption_at_10_per_μm_eV": 3.13, "direct_absorption_at_589_nm_per_μm": 0, "efficiency_of_an_ideal_solar_cell_0.5_μm_thick_by_direct_absorption_percent": 0.8}, "ground_state": {"method": "r²SCAN", "program": "dft", "energy_above_hull_meV_per_atom": 85, "magnetic_order": "antiferromagnetic"}, "notes_on_the_results": {"notes": ["Every transition is moved up by 1.73 eV, which makes the least direct gap 3.13 eV, as in HSE06. The band gap in HSE06 is 3.00 eV, and without phonons nothing is absorbed between the two.", "The transition across r²SCAN's least direct gap, at the zone-boundary point k = (0.5, 0.5, 0.5), is weak: its Kane energy 2|p|²/m is 0.02 eV, as a mean over polarisations (0.03 across c and 0.00 along c). No transition at that point up to 3.0 eV higher has a mean Kane energy of 1 eV. But absorption is strong just above that gap, so the transition across the least direct gap doesn't describe the edge.", "Up to 10 eV, the mean ε₂, smoothed by 0.1 eV, has peaks of 0.96 at 4.0 eV, 2.0 at 5.5 eV and 3.4 at 6.1 eV.", "Sunlight (AM1.5G) offers 1.9 mA/cm² above the band gap of 3.00 eV, of which a film 500 nm thick on a mirror, with no reflection at its front, absorbs 0.3 by direct transitions. With only the radiative loss of a perfect absorber with that gap, a film's efficiency would be 0.8%. That is as uncertain as the absorption near the edge.", "The shift exceeds the gap that it corrects, so the strength of the absorption near the edge is uncertain. Where that absorption is strong, the index is uncertain too, even at long wavelengths. In a magnet one shift for all transitions is crude, and those within an ion's own shell, which colour many such crystals, are missing.", "The remaining notes are on the crystal's structure and ground state.", "The crystal lies 85 meV per atom above another structure of this formula, one built by analogy with a form of SrCuF₄, in space group I4/mcm.", "Without a U, the gap in r²SCAN of a compound with moments on an open d shell can be several times too narrow."]}, "run_times": {"this_property": ["HSE06 single point with band energies (12 atoms, 4×4×4 k-mesh, bands at 1 k-point, spin-polarised): 26 s on 16 vCPUs (AMD EPYC).", "r²SCAN single point with independent-particle optics (12 atoms, 245 k-points, 105 bands, k·p interpolation between the k-points, spin-polarised): 53 s on 16 vCPUs (Intel Xeon).", "r²SCAN single point with independent-particle optics (12 atoms, 245 k-points, 1 k-point for the optics, 27 empty bands, spin-polarised): 24 s on 16 vCPUs (AMD EPYC).", "Together these used 27 vCPU-minutes."]}}